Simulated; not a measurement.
{"formula": "Cs2KNp2O7", "space_group": "P-1", "property": "orbital make-up of the electronic states", "method": {"name": "r²SCAN+U (U = 1 eV on Np), with Löwdin's projections of the states", "program": "dft", "known_error": "We haven't tested it with a U on an f shell, and without a U another choice of orbitals often changes a share by 10 to 60% of itself, and typically moves a centre by 0.1 eV, or by 0.3 for an early metal's d and 0.7 for a metal's p."}, "notes": ["The DFT code projects the states on free atoms' orbitals, made orthogonal by Löwdin's method, and our own script averages over energy, so counts and shares are approximate.", "A shell's centre is the mean energy of the middle 80% of its filled states, over all its element's atoms, and its marks are the means around their 10% and 90% points. Its count includes its share of the bonds, so a formally empty shell has one too.", "What a shell has below the lowest energy that is counted, as in the 2s bands of N, O and F, is left out, so its count can be short.", "Energies are from the valence-band top, and states are counted down to −12 eV, or −17 for Cs 5p and K 3p. A shell may have gaps between its marks, so its centre is a mean and needn't be a level. Weight in a distant band can pull a mark far out, and the centre too.", "The U lowers the filled states of the shell that it acts on and raises the empty ones, so these figures depend on its size.", "In reality the 5f states of Np are much changed by spin–orbit coupling and by correlation, which are left out, so their figures are only a rough guide.", "The shares of the highest filled and the lowest empty state are means over any states that are degenerate with them. Those within 0.3 eV can differ, since a flatter band nearby can outweigh that state.", "The rest of the states lies in shells that aren't named, such as most elements' outer s, or in no orbital, as between the atoms. Most metals' empty p shells aren't projected on, so their neighbours' counts and shares take in part of that weight.", "The empty d shell of Cs isn't projected on, so the other atoms' shares take in part of that weight.", "The d shell of Np is wide enough to take in part of the neighbours' states, so its weight in the filled states can be too high.", "These states are calculated without spin–orbit coupling, which would split Cs 5p.", "The remaining notes are on the crystal's structure and ground state.", "The ground state's moments on neptunium are the spins alone, without the orbital moments that spin–orbit coupling brings. The real moments on neptunium, and their order, may be quite different, or they may vanish.", "With spin–orbit coupling a gap in r²SCAN+U is usually too narrow, so it needn't be nearer the real one than the gap without.", "r²SCAN+U can choose the wrong magnetic order, or give one to a crystal that really has none.", "With a U, an order of the f orbitals can distort a crystal far more than it really does."], "caution": "The crystal's structure or ground state is in some doubt; see the notes after the results.", "structure": {"cell": {"a": 6.139, "b": 6.142, "c": 12.184, "alpha": 89.86, "beta": 75.55, "gamma": 89.97}, "sites": [["Cs", "2i", 0.0584, 0.2504, 0.3819], ["Cs", "2i", 0.4404, 0.2494, 0.6197], ["K", "2i", 0.2494, 0.2494, 0.0001], ["Np", "2i", 0.159, 0.7505, 0.1809], ["Np", "2i", 0.3397, 0.7496, 0.8214], ["O", "2i", 0.0754, 0.7505, 0.3482], ["O", "2i", 0.0768, 0.4868, 0.8241], ["O", "2i", 0.0779, 0.0105, 0.8242], ["O", "2i", 0.2531, 0.7515, 0.9908], ["O", "2i", 0.3993, 0.9884, 0.1759], ["O", "2i", 0.4008, 0.5116, 0.176], ["O", "2i", 0.4232, 0.7473, 0.6591]], "relaxed_in": "r²SCAN+U (U = 1 eV on Np)", "starting_structure": "a calculated one from the Alexandria database"}, "values": {"filled_shells": {"Cs 5p": {"electrons_per_atom": 5.9, "centre_eV": -7.92, "lower_mark_eV": -8.4, "upper_mark_eV": -7.0}, "K 3p": {"electrons_per_atom": 6.0, "centre_eV": -12.73, "lower_mark_eV": -12.8, "upper_mark_eV": -12.7}, "Np 6d": {"electrons_per_atom": 1.6, "centre_eV": -3.75, "lower_mark_eV": -5.4, "upper_mark_eV": -2.6}, "Np 5f": {"electrons_per_atom": 3.6, "centre_eV": -1.92, "lower_mark_eV": -3.4, "upper_mark_eV": -0.3}, "O 2p": {"electrons_per_atom": 4.7, "centre_eV": -2.74, "lower_mark_eV": -4.3, "upper_mark_eV": -1.4}}, "shares_within_0.3_eV_of_the_valence_band_top_percent": {"Np 5f": 76, "O 2p": 21, "Np 6d": 1, "the rest": 2}, "shares_within_0.3_eV_of_the_conduction_band_bottom_percent": {"Np 5f": 87, "O 2p": 8, "Np 6d": 2, "the rest": 2}, "shares_of_the_highest_filled_state_percent": {"Np 5f": 70, "O 2p": 26, "the rest": 3}, "shares_of_the_lowest_empty_state_percent": {"Np 5f": 95, "O 2p": 3, "the rest": 3}}, "ground_state": {"method": "r²SCAN+U", "program": "dft", "energy_above_hull_meV_per_atom": 31, "magnetic_order": "antiferromagnetic"}, "notes_on_the_results": {"notes": ["The highest energy at which Cs 5p holds most of the states is −7.54 eV, and the next band begins 2.50 eV above that. The highest energy at which K 3p holds most of the states is −12.64 eV, and the next band begins 4.00 eV above that.", "The remaining notes are on the crystal's structure and ground state.", "The crystal's structure is within 0.1 Å of space group Cmcm.", "The crystal's relaxation began in space group I4/mmm with 12 atoms in the primitive cell, and didn't keep that symmetry.", "The electrons with a U may settle in several states, and this is the lowest that a search found in this cell."]}, "run_times": {"this_property": ["r²SCAN+U single point with density of states (24 atoms, 60 k-points, 450-point k-mesh for the density of states, spin-polarised): 15 min on 16 vCPUs (Intel Xeon)."]}}